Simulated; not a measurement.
{"step": "CH3N(CH3)CH2CN(CH)CH3* → CH3N(CH2)CH2CN(CH)CH3* + H*", "face": "CoAl(110)", "about": "Part of a network of reactions for the thermal atomic layer deposition of CoAl on itself. The slab was cut from the crystal at rev-vdW-DF2's lattice (a = 2.839 Å), and is 6.2 Å thick, with its lowest 50% of atoms held and Al and Co outermost. It's the face that NiAl and RhAl have lowest in rev-vdW-DF2, and its surface energy is 5% above that of CoAl's own lowest, (210), at the middle of the film's range of chemical potentials. In rev-vdW-DF2's tests of this slab with Cl, CO and an adatom, a finer k-mesh than the energies' moved an energy of adsorption by up to 0.02 eV (0.8%), a wider cell (where the site was the same) by 0.006 eV (0.3%), and more held layers by 0.04 eV (1.9%), where the percentages are of those energies' mean size. The clean slab has no moment in rev-vdW-DF2, but r²SCAN+rVV10 has a magnetic state that is 41 meV an atom lower, which isn't used.", "method": "Plane-wave PAW DFT in our DFT code. rev-vdW-DF2 made the structures and vibrations, from starts that learned potentials proposed, and r²SCAN+rVV10, optB88-vdW and RPBE are single points on those structures. optB88-vdW is close kin to rev-vdW-DF2, so their agreement shows little, and RPBE has no dispersion, so it binds large fragments too weakly. A star marks what is adsorbed. Each fragment is alone in its cell on a clean face, where a film that grows is crowded and rough. Energies are electronic, with no zero-point energy unless they say so. The slab is Al32Co32, with its lowest 32 atoms held, in a cell of 0.91 nm² by 22.5 Å, with a dipole correction. Its k-mesh is 2×2 shifted for structures and 3×3 shifted for energies, which are extrapolated from a Gaussian smearing of 0.2 eV. Each energy had a search for lower electronic states. rev-vdW-DF2's also tested for a magnet, and the other methods have spin only where it found one. Wavenumbers are with the slab held still, so by the reduced mass the stretch of a bond to one of its atoms is too low, by up to about half where that atom is much the lighter. Reactants and products are each at their lowest found, and apart, from runs that aren't among those timed here. Atoms count as bonded within 1.22 times the sum of their covalent radii plus 0.1 Å, and hollows of different stacking aren't told apart.", "search": "The learned potential PET-MAD began 18 scans and 40 guesses with the bonds half made, and refined the lowest, which it also tried at 24 other places. Another learned potential climbed from 32 copies of the lowest tops. DFT tried 2 of the lowest paths, and a lower one may exist. Moves between sites and conformers are taken to be faster than the step. One calculator jumped between all these structures, which is the likely cause of any warning on its trajectory's energy.", "known_errors": ["Against 15 barriers of small molecules on Ru, Rh, Ir and NiAl, derived from measurements (three are those of functionals that match molecular beams, one of them RPBE), the mean absolute error was 0.41 eV (46% of the mean size) in rev-vdW-DF2, 0.50 (55%) in r²SCAN+rVV10, 0.35 (39%) in optB88-vdW and 0.16 (18%) in RPBE. On average rev-vdW-DF2 put the 7 from the gas 0.56 eV (77%) too low, the 5 splittings on the surface 0.29 eV (31%) too low and the 3 recombinations 0.28 eV (22%) too high. In rev-vdW-DF2, 29 differences between them of over 0.2 eV (0.87 on average) were 58% off, and 86% had the right sign. So rev-vdW-DF2 missed our pass mark (0.2 eV and 25%, with differences under 50% off and 85% right in sign). RPBE met it. Trends between faces are barely tested. No measured case had a halogen, a precursor or a large ligand, or was on Mo or a silicide.", "A random 162 steps were searched again on PET-MAD alone, about three times as hard and from another seed. In rev-vdW-DF2 its top was over 0.1 eV lower (about 14% of a typical barrier) in 24, and that much higher in 11. Only 10 of the lower ones were converged saddles that lead to the products, and those were at most 0.5 eV lower.", "As a test of the program alone, VASP made r²SCAN+rVV10 single points on the same structures for 1099 steps of smaller fragments without spin. Its barriers differed from our DFT code's by a mean 0.004 eV (0.6% of their mean size), and by at most 0.03."], "outcome": "The top is a saddle that was converged on DFT's forces, with a negative curvature along its mode. DFT relaxations from its two sides gave the structures before and after it. Those could stop at 0.05 eV/Å, so either may be a shelf and no true minimum.", "top_above_the_reactants_eV": {"rev-vdW-DF2": 0.65, "r²SCAN+rVV10": 0.55, "optB88-vdW": 0.78, "RPBE": 0.86, "range": "0.31 eV, 44% of their mean size (0.23 eV without RPBE)"}, "reaction_energy_eV": {"rev-vdW-DF2": -0.4, "r²SCAN+rVV10": -0.55, "optB88-vdW": -0.3, "RPBE": -0.18, "range": "0.37 eV, 103% of their mean size (0.25 eV without RPBE)", "signs": "agree"}, "rates": {"about": "By transition-state theory, at kT/h over the highest in free energy of the top and the two sides, with no tunnelling, diffusion or count of equivalent paths. Where two fragments meet, a constant is per site, and is to be multiplied by both coverages. The adsorbate's atoms vibrate harmonically on a rigid slab, with imaginary modes and those under 50 cm⁻¹ raised to that, which understates the entropy of what is loosely bound.", "°C": [200, 300, 400], "forward": {"rev-vdW-DF2_zero_point_change_to_the_top_eV": -0.16, "rev-vdW-DF2_prefactor_over_the_top_at_300_°C_per_s": "4.6e+12", "log10_rate_constant_per_s": {"rev-vdW-DF2": [7.4, 8.4, 9.1], "r²SCAN+rVV10": [8.4, 9.2, 9.8], "optB88-vdW": [6.0, 7.2, 8.1], "RPBE": [5.2, 6.5, 7.5], "range": [3.2, 2.7, 2.3], "range_without_RPBE": [2.4, 2.0, 1.7]}}, "backward": {"rev-vdW-DF2_zero_point_change_to_the_top_eV": 0.02, "rev-vdW-DF2_prefactor_over_the_top_at_300_°C_per_s": "6.8e+12", "log10_rate_constant_per_s": {"rev-vdW-DF2": [1.4, 3.5, 4.9], "r²SCAN+rVV10": [0.9, 3.0, 4.5], "optB88-vdW": [1.2, 3.3, 4.7], "RPBE": [1.5, 3.5, 4.9], "range": [0.6, 0.5, 0.4], "range_without_RPBE": [0.5, 0.5, 0.4]}}}, "in_rev-vdW-DF2": {"apart": {"CH3N(CH3)CH2CN(CH)CH3*": "C to 1 Co (×2); N to 1 Al", "CH3N(CH2)CH2CN(CH)CH3*": "C to 1 Co (×3); N to 1 Al", "H*": "H to 2 Co"}, "along_the_path": {"before": {"eV_against_the_top_on_the_structures_mesh": -0.42, "parting_C17–H18_Å": 1.1, "bonded": "C to 1 Co (×2); N to 1 Al"}, "top": {"eV_against_the_top_on_the_structures_mesh": 0.0, "parting_C17–H18_Å": 1.45, "bonded": "C to 1 Co (×3); N to 1 Al; H to 1 Co"}, "after": {"eV_against_the_top_on_the_structures_mesh": -0.58, "parting_C17–H18_Å": 2.25, "bonded": "C to 1 Co (×3); N to 1 Al; H to 1 Al and 2 Co"}}, "at_the_top": {"bonds_to_the_slab_Å": {"C1–Co(s)": [1.81], "C8–Co(s)": [1.86], "N12–Al(s)": [2.15], "C17–Co(s)": [2.13], "H18–Co(s)": [1.53]}, "own_bonds_Å": {"C1–N3": 1.37, "N3–C4": 1.47, "N3–C8": 1.4, "C8–C9": 1.52, "C9–N12": 1.47, "N12–C13": 1.48, "N12–C17": 1.49}, "bader_charge_e": -0.97, "bader_charges_e": {"C1": 0.16, "N3": -1.13, "C4": 0.31, "C8": 0.06, "C9": 0.3, "N12": -1.1, "C13": 0.29, "C17": 0.1}, "work_function_eV": {"clean": 5.0, "with_it": 3.05}, "d_band_centre_of_the_bonded_atoms_when_clean_eV": -0.72, "largest_move_of_a_slab_atom_Å": 0.21, "wavenumbers_cm-1": "851i 51 110 114 130 145 207 215 253 278 284 319 358 383 425 490 495 515 575 618 744 788 818 837 895 914 998 1016 1035 1072 1081 1104 1124 1145 1162 1220 1272 1276 1326 1337 1390 1401 1404 1429 1431 1436 1442 1453 1867 2849 2883 2897 2905 2942 2976 2983 2999 3003 3009 3057", "structure_Å": "C1 0.00 0.00 1.67; H2 -0.30 -0.82 2.34; N3 0.44 1.07 2.41; C4 0.36 0.97 3.88; H5 0.10 -0.05 4.14; H6 -0.40 1.65 4.29; H7 1.34 1.21 4.34; C8 0.90 2.23 1.77; C9 0.82 3.40 2.74; H10 1.42 3.23 3.66; H11 -0.23 3.51 3.06; N12 1.22 4.69 2.17; C13 0.70 5.79 3.01; H14 0.98 6.75 2.56; H15 1.11 5.72 4.03; H16 -0.40 5.73 3.04; C17 2.70 4.78 2.01; H18 2.93 3.68 1.10; H19 3.20 4.19 2.80; H20 3.03 5.82 2.15; Co(s) -0.13 -0.01 -0.13; Co(s) 1.44 2.31 -0.01; Al(s) 0.62 4.73 0.10; Co(s) 3.16 4.64 -0.06"}}, "run_times": ["a search for a fragment's poses with the learned potential PET-MAD (84 atoms): 571 s on 16 vCPUs (AMD EPYC).", "a search for a step's saddles with the learned potential PET-MAD (84 atoms): 794 s on 16 vCPUs (AMD EPYC).", "rev-vdW-DF2 search for a saddle and its ends in our DFT code, with the learned potential PET-MAD choosing the steps (84 atoms): 665 s on 16 vCPUs (Intel Xeon).", "rev-vdW-DF2 relaxation of a slab in our DFT code (64 atoms): 17 s on 16 vCPUs (AMD EPYC).", "rev-vdW-DF2 single point on a slab in our DFT code, with a search for lower electronic states, 3 runs (64 to 84 atoms): 11 to 492 s each on 16 vCPUs (AMD EPYC, Intel Xeon).", "r²SCAN+rVV10 single point on a slab in our DFT code, with a search for lower electronic states, 2 runs (64 to 84 atoms): 62 to 81 s each on 16 vCPUs (AMD EPYC).", "optB88-vdW single point on a slab in our DFT code, with a search for lower electronic states, 2 runs (64 to 84 atoms): 23 to 32 s each on 16 vCPUs (AMD EPYC).", "RPBE single point on a slab in our DFT code, with a search for lower electronic states, 2 runs (64 to 84 atoms): 15 to 65 s each on 16 vCPUs (AMD EPYC, Intel Xeon).", "searches for saddles and their ends with a learned potential, and not DFT (84 atoms): 14 s on one shared H100.", "rev-vdW-DF2 force constants of an adsorbate by finite differences in our DFT code, 4 runs (84 atoms): 247 to 1,333 s each on 16 vCPUs (AMD EPYC, Intel Xeon)."]}